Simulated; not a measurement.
{"step": "the O vacancy + H₂ → 2 H on its cations", "site": "a vacancy of O", "place": "1.4 Å into the amorphous Al₂O₃ from interface 2, amorphous InGaZnO₄ over amorphous Al₂O₃", "stack": "amorphous Al₂O₃ on amorphous InGaZnO₄", "series": ["the reactions of one O vacancy (at O194, a vacancy of O) in a stack of amorphous Al₂O₃ on amorphous InGaZnO₄, by the reagent", "the step the O vacancy + H₂ → 2 H on its cations, at the O vacancy of amorphous Al₂O₃ in a stack of amorphous Al₂O₃ on amorphous InGaZnO₄, by its depth at interface 2, amorphous InGaZnO₄ over amorphous Al₂O₃", "the O vacancy + H₂ → 2 H on its cations, at the vacancy that O194 leaves in a stack of amorphous Al₂O₃ on amorphous InGa₃Zn₂O₈, and in stacks made from the same glass, by the channel's share of In among In and Ga"], "model": "The clean cell has 270 atoms and is 11.0 × 11.0 Å in the plane. It repeats 14 Å of amorphous InGaZnO₄ and 11 Å of amorphous Al₂O₃, with no vacuum. The periodic stack has 14 Å of amorphous InGaZnO₄ and 11 Å of amorphous Al₂O₃, with two abrupt interfaces and no hydrogen. Both glasses were melted and quenched together, with walls to keep their cations from mixing, on the learned potential NEP89, and then annealed on the learned potential PET-MAD, while a restraint kept the layers from polarising along the normal. This one was chosen from 8 that r²SCAN relaxed, by their energies, gaps, built-in fields and odd coordinations. r²SCAN aged it by keeping whichever of 630 local disturbances lowered it, and relaxed its atoms and its period at a fixed area. The disorder of so small a cell leaves a built-in field of about 0.4 V/nm in the amorphous InGaZnO₄, in r²SCAN. It is one model of many possible local structures.", "method": "Plane-wave PAW DFT in our DFT code, with waves that fade out about a cutoff of 510 eV and end at 561, the one k-point (¼, ¼, ¼) and 0.01 eV of Gaussian smearing. A model of springs sketched routes for this step, with its possible partners and the sides from which they meet. A learned potential followed those, and proposed 3 routes. The meta-GGA r²SCAN took a single point at each one's top, and relaxed the ends of each, with all atoms free in a fixed lattice. It ran a climbing-image nudged elastic band of five inner images on 1 of them. The screened hybrid HSE06 then relaxed that route's ends and band again. The values in the double range-separated hybrid HISS are single points on HSE06's structures. The values in r²SCAN+rVV10 and the GGA RPBE are single points on r²SCAN's structures. The periodic images of each stage's fitted dipole are removed by this study's own model of layered dielectrics. Every functional's start, top and end were solved with a search for lower electronic states. This is one step at one site of one model, and another mechanism can be lower. The energies have no vibrations, tunnelling or temperature.", "known_errors": "Against 10 measured activation energies of H₂'s reaction with dangling bonds and of the H's loss, with zero-point terms, HSE06 was 0.35 eV off on average (16% of their size). That missed our marks, but beat predicting no change between like cases. The others' mean misses were: HISS 0.36 eV (17%), r²SCAN 0.39 eV (18%). At the Si and Ge of a channel, its barriers counted from H₂ in the gas were on average 0.33 eV too low (21%), and its energies to free an H atom 0.48 eV too high (18%). Some of the measured barriers count from H₂ dissolved in the oxide, which could move that first error by 0.1 eV (6%) either way. Those are all in Si, SiGe, SiC or SiO₂, and no other material's, passivant's or step's energy was checked. In 162 cases drawn at random, a wider search from another seed found a top over 0.1 eV lower in r²SCAN for 11, by up to 1.05 eV (65% of its barrier). In 124 cases, VASP's r²SCAN barrier on the same structures differed by 0.01 eV on average (0.9%). A site alone was relaxed once from the clean stack's structure, with no search for lower forms. ", "notes": ["The two paths differ in whether O73–Al181 and Al160–Al177 change, so some of the functionals' spread may come from that."], "conventions": "The reaction energy is the end's less the start's. Each is this route's own local minimum, with the reactants or the products side by side, and their lowest form can lie well under it. Atoms keep their numbers in the clean stack, but for added ones and the site's own H, which follow those, and z runs across the layers. Each near atom is given in one periodic image, so a bond may cross the cell's edge. An IAO charge is an atom's charge in our DFT code's intrinsic atomic orbitals.", "bonds_in_HSE06": {"broken": ["O73–Al181", "O82–Al149", "Al160–Al177", "H271–H272"], "formed": ["In28–H271", "O82–Al176", "Al160–H272", "Al177–O197", "Al181–H271", "Al181–H272"]}, "barrier_eV": {"HSE06": 1.36, "HISS": 1.4, "r²SCAN": 1.29, "r²SCAN+rVV10": 1.3, "RPBE": 1.4}, "reverse_barrier_eV": {"HSE06": 2.03, "HISS": 2.24, "r²SCAN": 1.96, "r²SCAN+rVV10": 1.94, "RPBE": 1.73}, "reaction_energy_eV": {"HSE06": -0.67, "HISS": -0.84, "r²SCAN": -0.68, "r²SCAN+rVV10": -0.64, "RPBE": -0.33}, "eV over the neutral site alone and H₂ in the gas": {"start": {"HSE06": 0.35, "HISS": 0.3, "r²SCAN": 0.24, "r²SCAN+rVV10": 0.12, "RPBE": 0.66}, "top": {"HSE06": 1.71, "HISS": 1.7, "r²SCAN": 1.53, "r²SCAN+rVV10": 1.41, "RPBE": 2.06}, "end": {"HSE06": -0.32, "HISS": -0.54, "r²SCAN": -0.43, "r²SCAN+rVV10": -0.52, "RPBE": 0.33}}, "agreement_of_the_functionals": {"spread_of_the_barrier": "0.11 eV, or 8% of HSE06's barrier", "all_give_the_reaction_energy_one_sign": true}, "paths": {"HSE06": {"distance_along_it_angstrom": [0.0, 1.08, 2.16, 3.81, 5.36, 6.85, 8.55], "uncorrected_energy_eV": [0.0, 0.0, 0.0, 0.44, 0.5, 1.36, -0.67], "lengths_angstrom": {"In28–H271": [2.91, 2.69, 2.89, 2.63, 2.43, 2.11, 1.89], "O73–Al181": [2.23, 2.3, 2.25, 2.61, 2.62, 2.77, 3.13], "O82–Al149": [2.18, 2.22, 2.18, 2.15, 2.42, 2.54, 2.62], "O82–Al176": [2.56, 2.52, 2.56, 2.57, 2.32, 2.19, 2.11], "Al160–Al177": [2.84, 2.85, 2.84, 2.91, 2.89, 3.04, 3.93], "Al160–H272": [5.22, 4.6, 5.22, 4.09, 3.21, 2.32, 1.71], "Al177–O197": [3.08, 3.07, 3.07, 3.06, 3.03, 2.87, 1.92], "Al177–H271": [4.58, 4.87, 4.56, 4.09, 3.3, 2.8, 3.57], "Al181–H271": [2.79, 3.35, 2.79, 2.54, 2.25, 1.99, 1.79], "Al181–H272": [3.38, 2.77, 3.38, 2.76, 2.5, 1.81, 1.8], "H271–H272": [0.76, 0.76, 0.76, 0.74, 0.76, 1.04, 2.37]}}, "r²SCAN": {"distance_along_it_angstrom": [0.0, 1.07, 2.55, 3.96, 5.68, 6.81, 7.96], "uncorrected_energy_eV": [0.0, 0.0, 0.42, 0.51, 1.29, -0.32, -0.68], "lengths_angstrom": {"In28–H271": [2.93, 2.69, 2.56, 2.45, 2.11, 1.91, 1.9], "O82–Al149": [2.13, 2.13, 2.12, 2.12, 2.13, 2.14, 2.6], "O82–Al176": [2.61, 2.61, 2.62, 2.62, 2.61, 2.6, 2.14], "Al160–H272": [5.28, 4.63, 4.11, 3.39, 2.34, 1.83, 1.71], "Al177–O197": [3.07, 3.07, 3.07, 3.05, 2.92, 2.72, 1.93], "Al177–H271": [4.6, 4.88, 4.22, 3.45, 2.79, 3.11, 3.57], "Al181–H271": [2.75, 3.31, 2.67, 2.29, 1.99, 1.79, 1.78], "Al181–H272": [3.33, 2.74, 2.71, 2.55, 1.81, 2.02, 1.81], "H271–H272": [0.75, 0.76, 0.74, 0.76, 1.03, 2.25, 2.38]}}}, "hydrogen's_vibrations_in_r²SCAN": {"moving_atoms_with_all_others_held": ["H271", "H272"], "harmonic_modes_per_cm": {"start": [348, 397, 576, 651, 826, 4153], "top": ["828i", 905, 912, 1230, 1247, 1543], "end": [565, 823, 1135, 1304, 1423, 1558], "H₂ in the gas": [4437]}, "zero_point_energy_to_add_eV": {"barrier": {"H": -0.069, "D": -0.049}, "top_over_H₂_in_the_gas": {"H": 0.09, "D": 0.06}, "reverse_barrier": {"H": -0.06, "D": -0.043}, "reaction_energy": {"H": -0.009, "D": -0.006}}}, "rates": {"about": "Estimates as (kT/h) exp(−barrier/kT), with any zero-point term above, and with no entropy or tunnelling. They are for atoms that already lie as at that end, so the supply of a reactant isn't in them. A barrier under 0.15 eV has none, nor has a path with no top between its ends, or an end that is held or that lies over a dip. The isotope ratio is from the harmonic partition functions of the modes above. An error of 0.1 eV is a factor of 18 at 125 °C, and of 6 at 400 °C.", "forward at 125 °C": {"log10_per_second": {"HSE06": -3.4, "HISS": -3.9, "r²SCAN": -2.5, "r²SCAN+rVV10": -2.7, "RPBE": -3.9}, "spread_in_decades": 1.4, "rate_over_that_with_D_for_every_moving_H": 2.9}, "forward at 400 °C": {"log10_per_second": {"HSE06": 3.5, "HISS": 3.2, "r²SCAN": 4.0, "r²SCAN+rVV10": 3.9, "RPBE": 3.2}, "spread_in_decades": 0.8, "rate_over_that_with_D_for_every_moving_H": 2.3}, "reverse at 125 °C": {"log10_per_second": {"HSE06": -12.0, "HISS": -14.7, "r²SCAN": -11.1, "r²SCAN+rVV10": -10.9, "RPBE": -8.2}, "spread_in_decades": 6.5, "rate_over_that_with_D_for_every_moving_H": 1.9}, "reverse at 400 °C": {"log10_per_second": {"HSE06": -1.6, "HISS": -3.2, "r²SCAN": -1.1, "r²SCAN+rVV10": -0.9, "RPBE": 0.6}, "spread_in_decades": 3.8, "rate_over_that_with_D_for_every_moving_H": 1.6}}, "electrons_in_HSE06": {"gap of amorphous InGaZnO₄, eV": 2.62, "start": {"iao_charges": {"H271": 0.08, "H272": -0.02, "Al177": 1.0, "Al181": 1.05, "Al160": 1.08}, "localised orbitals over the valence edge of amorphous InGaZnO₄": [{"eV": 1.3, "spin": "both", "filling": 1.0, "largest_shares": {"Al177": 0.22, "Al160": 0.17, "Al181": 0.16, "O73": 0.11}}]}, "top": {"iao_charges": {"H271": -0.16, "H272": 0.0, "Al177": 1.12, "Al181": 1.13, "Al160": 1.11}, "localised orbitals over the valence edge of amorphous InGaZnO₄": [{"eV": 1.79, "spin": "both", "filling": 1.0, "largest_shares": {"H271": 0.24, "H272": 0.15, "Al160": 0.11, "Al177": 0.09}}]}, "end": {"iao_charges": {"H271": -0.23, "H272": -0.26, "Al177": 1.34, "Al181": 1.12, "Al160": 1.25}, "localised orbitals over the valence edge of amorphous InGaZnO₄": [{"eV": 0.64, "spin": "both", "filling": 1.0, "largest_shares": {"H271": 0.31, "O114": 0.15, "O93": 0.13, "O135": 0.08}}]}}, "ends_in_HSE06": {"start": [{"atom": "H271", "bonds_angstrom": {"H272": 0.758}}, {"atom": "H272", "bonds_angstrom": {"H271": 0.758}}, {"atom": "Al177", "bonds_angstrom": {"O222": 1.756, "O214": 1.794, "O267": 1.82, "Al160": 2.839}, "bond_angles_degrees": [78.3, 101.6, 106.6, 115.9, 125.2, 127.5]}, {"atom": "Al181", "bonds_angstrom": {"O135": 1.756, "O114": 1.798, "O208": 1.8, "O73": 2.226}, "bond_angles_degrees": [77.8, 82.6, 95.7, 108.5, 110.1, 168.6]}, {"atom": "Al160", "bonds_angstrom": {"O73": 1.709, "O244": 1.774, "O89": 1.804, "Al177": 2.839}, "bond_angles_degrees": [97.7, 105.3, 109.8, 110.8, 112.7, 119.7]}], "end": [{"atom": "H271", "bonds_angstrom": {"Al181": 1.788, "In28": 1.892}, "bond_angles_degrees": [104.6]}, {"atom": "H272", "bonds_angstrom": {"Al160": 1.71, "Al181": 1.802}, "bond_angles_degrees": [115.7]}, {"atom": "Al177", "bonds_angstrom": {"O222": 1.725, "O267": 1.775, "O214": 1.784, "O197": 1.92}, "bond_angles_degrees": [86.1, 88.7, 102.5, 113.0, 124.8, 132.8]}, {"atom": "Al181", "bonds_angstrom": {"O135": 1.747, "O114": 1.766, "H271": 1.788, "H272": 1.802, "O208": 1.833}}, {"atom": "Al160", "bonds_angstrom": {"O73": 1.689, "H272": 1.71, "O244": 1.781, "O89": 1.788}, "bond_angles_degrees": [101.7, 104.2, 106.6, 114.6, 114.6, 114.8]}]}, "near_atoms_in_HSE06_angstrom": {"start": {"H272": [-0.54, 1.21, 3.05], "H271": [-1.04, 0.94, 2.55], "Al181": [-1.36, 1.01, -0.22], "Al177": [1.21, 0.31, -1.4], "Al160": [-1.14, -1.29, -1.48], "O214": [2.34, 0.51, -0.02], "O135": [-2.15, 0.13, 1.08], "O114": [-0.33, 2.29, 0.51], "O89": [-1.17, -2.45, -0.11], "O93": [1.09, -1.82, 1.48], "In28": [1.46, 1.92, 1.43], "O222": [1.81, -1.17, -2.13], "O267": [1.1, 1.92, -2.23], "Ga5": [-2.19, -1.77, 1.48], "O73": [-2.57, -0.36, -1.49], "O208": [-2.53, 2.14, -0.99], "O76": [1.78, 0.38, 2.92], "Zn48": [0.54, -1.34, 3.33], "O244": [-0.71, -2.26, -2.91], "O121": [-1.52, -1.55, 3.27], "Al158": [-0.33, 2.53, -3.09], "Al166": [-3.73, 0.94, -1.59], "Al165": [0.98, -2.92, -2.83], "Al148": [4.13, 1.26, -0.23], "O77": [0.87, 3.4, 2.89], "O197": [3.87, 1.75, -1.95], "Al152": [2.68, 3.1, -2.34], "Al162": [3.11, -1.29, -3.39], "O256": [-3.59, 0.6, 3.5], "In34": [-1.9, 0.25, 4.75], "O207": [3.18, 0.39, -4.21], "O67": [-0.03, -0.2, 5.46], "O231": [-1.95, 2.32, 4.96], "In22": [-0.55, 3.78, 4.57], "Al176": [4.25, -2.79, -6.58], "O82": [3.76, -2.83, -9.09], "Al149": [3.14, -3.1, -11.17]}, "top, those over 0.1 Å from the start": {"H272": [0.0, 0.0, 0.0], "H271": [0.1, 0.25, 1.01], "Al181": [-1.35, 1.21, 0.03], "Al177": [1.37, 0.33, -1.49], "O135": [-2.29, 0.16, 1.03], "O114": [-0.33, 2.55, 0.49], "O93": [1.17, -1.89, 1.52], "In28": [1.38, 1.86, 1.45], "O73": [-2.71, -0.53, -1.65], "O231": [-1.89, 2.3, 4.82], "Al176": [4.21, -2.78, -6.71], "O82": [3.79, -2.83, -8.86], "Al149": [3.09, -3.1, -11.29]}, "end, those over 0.1 Å from the start": {"H272": [-0.5, 0.12, -1.15], "H271": [0.02, 0.45, 1.14], "Al181": [-1.23, 1.19, 0.1], "Al177": [2.08, 0.56, -1.78], "Al160": [-1.37, -1.3, -1.53], "O214": [2.47, 0.51, -0.04], "O135": [-2.34, 0.14, 0.94], "O114": [-0.32, 2.68, 0.36], "O89": [-1.17, -2.33, -0.08], "O93": [1.17, -1.87, 1.52], "In28": [1.3, 1.82, 1.39], "O222": [1.95, -1.12, -2.18], "O73": [-2.93, -0.69, -1.74], "O208": [-2.48, 1.99, -0.98], "Al166": [-3.73, 0.82, -1.57], "Al148": [4.16, 1.32, -0.14], "O197": [3.68, 1.61, -1.97], "Al152": [2.66, 3.22, -2.34], "Al162": [3.19, -1.44, -3.47], "O231": [-1.9, 2.33, 4.84], "Al176": [4.19, -2.79, -6.73], "O82": [3.79, -2.84, -8.8], "Al149": [3.09, -3.12, -11.31]}}, "run_times": ["r²SCAN relaxation in our DFT code (270 atoms): 71 s on 16 vCPUs (AMD EPYC).", "r²SCAN single point with a search for lower states in our DFT code, 5 runs (269 to 271 atoms): 119 to 199 s each on 16 vCPUs (AMD EPYC).", "sketches of the reaction's routes from a model of springs, 2 runs: 4 to 5 s each on 2 vCPUs (AMD EPYC).", "searches for saddles and their ends with a learned potential, and not DFT, 2 runs (271 atoms): 50 to 53 s each on one shared H100.", "r²SCAN single point in our DFT code, 8 runs (271 atoms): 43 to 131 s each on 16 vCPUs (AMD EPYC, Intel Xeon).", "r²SCAN relaxation of a reaction's end in our DFT code, 17 runs (269 to 271 atoms): 77 to 335 s each on 16 vCPUs (AMD EPYC, Intel Xeon).", "r²SCAN elastic band in our DFT code, 4 runs (271 atoms): 1,436 to 13,197 s each on 16 vCPUs (AMD EPYC, Intel Xeon).", "HSE06 relaxation in our DFT code (270 atoms): 19 s on one H200.", "HSE06 single point with a search for lower states in our DFT code, 5 runs (269 to 271 atoms): 33 to 50 s each on one H200.", "HSE06 relaxation of a reaction's end in our DFT code, 3 runs (269 to 271 atoms): 14 to 26 s each on one H200.", "HSE06 elastic band in our DFT code (271 atoms): 164 s on one H200.", "HISS single point with a search for lower states in our DFT code, 4 runs (269 to 271 atoms): 49 to 84 s each on one H200.", "HISS single point with a search for lower states in our DFT code (270 atoms): 63 s on one H100.", "RPBE single point with a search for lower states in our DFT code, 5 runs (269 to 271 atoms): 80 to 296 s each on 16 vCPUs (AMD EPYC, Intel Xeon).", "r²SCAN+rVV10 single point with a search for lower states in our DFT code, 5 runs (269 to 271 atoms): 106 to 342 s each on 16 vCPUs (AMD EPYC, Intel Xeon).", "r²SCAN displacements of hydrogen in our DFT code, 3 runs (271 atoms): 251 to 552 s each on 16 vCPUs (AMD EPYC, Intel Xeon).", "search of the reaction's routes with the learned potential PET-MAD (271 atoms): 1,570 s on 16 vCPUs (AMD EPYC)."]}